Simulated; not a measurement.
{"formula": "HfFe2Pd9", "space_group": "P4/mmm", "property": "orbital make-up of the electronic states", "method": {"name": "r²SCAN, with Löwdin's projections of the states", "program": "our DFT code", "known_error": "In our tests on 61 crystals, our DFT code and VASP agreed within 0.05 eV on a centre and 1 point on a share nine times in ten, but another choice of orbitals often changes a share by 10 to 60% of itself, and typically moves a centre by 0.1 eV, or by 0.3 for an early metal's d and 0.7 for a metal's p."}, "notes": ["Our DFT code projects the states on free atoms' orbitals, made orthogonal by Löwdin's method, and our own script averages over energy, so counts and shares are approximate.", "A shell's centre is the mean energy of the middle 80% of its filled states, over all its element's atoms, and its marks are the means around their 10% and 90% points. Its count includes its share of the bonds, so a formally empty shell has one too.", "Energies are from the Fermi level, and states are counted down to −12 eV, or −17 for Hf 5d. A shell may have gaps between its marks, so its centre is a mean and needn't be a level. Weight in a distant band can pull a mark far out, and the centre too.", "Densities of states are of both spins, and are converged to about 5%, except beside narrow peaks and in dips. Those at the Fermi level are averaged over about 0.1 eV, so beside a steep edge they take in its tail.", "The rest of the states lies in shells that aren't named, such as most elements' outer s, or in no orbital, as between the atoms. Most metals' empty p shells aren't projected on, so their neighbours' counts and shares take in part of that weight.", "These states are calculated without spin–orbit coupling, which would split Hf 5d.", "The remaining notes are on the crystal's structure and ground state.", "r²SCAN puts the magnetic metals Cr, Fe and Co too low in energy beside many of their compounds, so one that has been made can seem unstable, most of all where that element is among its competing phases.", "r²SCAN can give a metal moments that are too large, or that the real one lacks, and can choose the wrong order."], "values": {"filled_shells": {"Hf 5d": {"electrons_per_atom": 2.7, "centre_eV": -3.26, "lower_mark_eV": -5.3, "upper_mark_eV": -0.7}, "Fe 3d": {"electrons_per_atom": 6.3, "centre_eV": -4.2, "lower_mark_eV": -5.6, "upper_mark_eV": -1.4}, "Pd 4d": {"electrons_per_atom": 9.3, "centre_eV": -2.99, "lower_mark_eV": -5.0, "upper_mark_eV": -1.0}}, "states_at_the_fermi_level_per_eV_per_atom": 0.39, "mean_states_per_eV_per_atom_in_ranges_from_the_fermi_level": {"−1.5 to 0 eV": 0.98, "−0.3 to 0 eV": 0.64, "0 to 0.3 eV": 0.36, "0 to 1.5 eV": 0.65}, "shares_at_the_fermi_level_percent": {"Pd 4d": 58, "Fe 3d": 13, "Hf 5d": 6, "the rest": 22}, "states_at_the_fermi_level_per_eV_per_atom_of_its_element": {"Hf 5d": 0.29, "Fe 3d": 0.31, "Pd 4d": 0.3}}, "structure": {"cell": {"a": 3.913, "c": 11.678}, "sites": [["Hf", "1a", 0, 0, 0], ["Fe", "2g", 0, 0, 0.3391], ["Pd", "1c", 0.5, 0.5, 0], ["Pd", "2e", 0, 0.5, 0.5], ["Pd", "2h", 0.5, 0.5, 0.3358], ["Pd", "4i", 0, 0.5, 0.1723]], "relaxed_in": "r²SCAN", "starting_structure": "a calculated one from the Alexandria database"}, "ground_state": {"method": "r²SCAN", "program": "our DFT code", "energy_above_hull_meV_per_atom": 11, "magnetic_order": "ferromagnetic"}, "notes_on_the_results": {"notes": ["Within 1.5 eV of the Fermi level the density of states, per eV and atom and averaged over about 0.1 eV, is highest (1.52) at the lower end of that range. Within 1.5 eV of the Fermi level it is lowest (0.28) at the upper end of that range."]}, "run_times": {"this_property": ["Our DFT code, r²SCAN single point with density of states (12 atoms, 243 k-points, 1,734-point k-mesh for the density of states, spin-polarised): 55 s on 16 vCPUs (AMD EPYC)."]}}